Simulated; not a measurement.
{"what": "the Cl 2p, In 3d and O 1s XPS lines at a defect", "defect": "a vacancy of O", "passivant": "Cl", "place": "1.2 Å into the amorphous InGaZnO₄ from interface 2, amorphous InGaZnO₄ over amorphous SiO₂", "stack": "amorphous SiO₂ on amorphous InGaZnO₄", "model": "The clean cell has 245 atoms and is 11.0 × 11.0 Å in the plane. It repeats 14 Å of amorphous InGaZnO₄ and 12 Å of amorphous SiO₂, with no vacuum. The periodic stack has 14 Å of amorphous InGaZnO₄ and 12 Å of amorphous SiO₂, with two abrupt interfaces and no hydrogen. Both glasses were melted and quenched together, with walls to keep their cations from mixing, on the learned potential NEP89, and then annealed on the learned potential PET-MAD, while a restraint kept the layers from polarising along the normal. This one was chosen from 8 that r²SCAN relaxed, by their energies, gaps, built-in fields and odd coordinations. r²SCAN aged it by keeping whichever of 644 local disturbances lowered it, and relaxed its atoms and its period at a fixed area. The disorder of so small a cell leaves a built-in field of about 0.6 V/nm in the amorphous SiO₂, in r²SCAN. It is one model of many possible local structures.", "method": "XPS binding energies by ΔSCF in VASP 6.6.1, with plane waves to 420 eV and PAW potentials, in the screened hybrid HSE06, the meta-GGA r²SCAN and the GGA PBEsol, each self-consistent. A binding energy is the total energy with one core electron taken from one atom, less the ground state's, with the atoms held. The valence electrons relax about the hole. The hole is spherical and has no spin, and the other core electrons are frozen, so there are no multiplets, spin–orbit splittings, satellites or widths. The structures were relaxed beforehand in our DFT code's HSE06. The runs have the one k-point (¼, ¼, ¼). The electron leaves the cell, and the hole's periodic images are removed by this study's own solution of Komsa and Pasquarello's model, with the layers' calculated optical permittivities. That leaves a lone hole at its nearest interface, with the thick layer on each side going on for ever, and with any layer of under 8.5 Å between them as it is. No layer has free carriers. The defect has the lowest form that a search found near its site, from starts that were built by rule or proposed by learned potentials. It's named as it was built, and its bonds show what it became. Only a few of the added and near atoms have a hole. Most near ones were picked for a bond to an added atom or for the largest change of their potential in our DFT code, so they aren't typical. Each charge has the spin that a search for lower electronic states found in our DFT code, and keeps it with the hole. Of the charges that stayed at the defect, those given are up to three that HSE06 has lowest as the Fermi level crosses the upper half of the gap of amorphous InGaZnO₄, with the one at its top, and the neutral one of a bare O vacancy. None under −4 was tried, and those over +4 only for some impurities and added protons. The defect's own images are removed by that model too, with static permittivities, and its cell is lined up with the clean stack at the far atoms. The PAW files are Cl_GW, Ga_d, In_d, O, Si_GW and Zn. VASP's warning from BRMIX comes once, as a charged cell's run starts from neutral atoms' densities, and is harmless there. Where mixing didn't settle, a run went on by direct minimisation, and any error from FEXCP is that first try's.", "known_errors": "Against measurements, this study's HSE06 values (r²SCAN's at metals) were off on average by 0.32 eV (28.4%) in 55 shifts of atoms at interfaces or defects (with the right sign in 50 of the 51 of 0.3 eV or more), 0.33 eV (12.1%) in 16 shifts between layers (with the right sign in 16 of the 16 of 0.3 eV or more) and 0.42 eV (42% of a typical shift of 1 eV) in 38 lines counted from another element's or from a metal's Fermi level. Our marks are 25% with nine right signs in ten for each of the first two groups, and 0.5 eV for the third. By those, the first misses. Without GeO₂'s values, whose miss led us to change Ge's PAW file, the first group was 0.29 eV (26.6%) off, and the first misses. 49 more measured values have no calculated one. A measured peak's assignment to a bonding is itself often inferred, and some were measured on another shell, as Ga's and Ge's 3d. Of the shifts in the first two groups, In's 2 were 0.20 eV (41%) off, too small; O's 12 were 0.50 eV (32.1%) off. As a test of the frozen core, HSE06's shifts between gas molecules were set against all-electron ΔSCF in PySCF: Cl 2p was, on average over 2 shifts, 0.04 eV (4%) too large; In 3d was, in one shift, within 0.01 eV (1%); O 1s was, on average over 15 shifts, 0.02 eV (1%) off. In r²SCAN, a cell of twice the area moved six shifts in three clean stacks by up to 0.04 eV (4% of a shift of 1 eV), and a 4 × 4 mesh of k-points by up to 0.01. A shift between two layers includes this model's interface dipole. Its error can only be judged from the band offsets, which have the functional's own error too. In our DFT code's HSE06 its barrier for holes from amorphous InGaZnO₄ into amorphous SiO₂, as a mean over its interfaces, is 0.81 eV (51%) under one laboratory's measurement. Over this study's defects the size checks average 0.02, 0.03 and 0.07 eV at charges 0, ±1 and ±2 (about 9, 3 and 6% of the initial-state changes), though far-reaching forms have none. At ±3 and ±4, where few have one, the correction for the defect's images averages 0.4 eV (25%). No higher charge has one, so those are the least sure. ", "notes": ["A hole and its periodic images can pull an empty level under the filled ones, and the lowest state then has electrons in that level, which sudden photoemission need not put there. Where that happened or was likely, or the run didn't settle, the value is instead that of the state which direct minimisation reaches from the ground state's orbitals, with no empty bands, of which VASP warns. That is so in r²SCAN and PBEsol for In39 in charge +1."], "conventions": "A shift is positive where the binding energy is higher, and counts from a layer's mean line in the clean stack: In 3d and O 1s from that of the amorphous InGaZnO₄. A mean line is that of the layer's regular inner atoms, with their mean initial state and the mean screening of up to three of them. A shift's initial-state part is that of the core's Kohn–Sham level in the ground state, and its final-state part is the rest, which comes from how the hole is screened. Each binding energy is calculated as a difference from the same line in a gas, and put on an absolute scale by the measured Cl 2p₃/₂ at 207.22 eV in HCl (as given in Jolly, Lawrence Berkeley Laboratory report LBL-2565, 1974, on an old scale that is probably about 0.2 eV low) and O 1s at 539.9 eV in H₂O (as given in Huang, J. Chem. Theory Comput., 20, 7990, 2024). A shift uses no measured value. The valence edge of amorphous InGaZnO₄ is its bulk's, at the layer's middle in the clean stack, in each functional's own bands, and a crystal's includes spin–orbit coupling. Its distance from this cell's last filled level is our DFT code's, with r²SCAN's for PBEsol. A measurement from the Fermi level is higher by that level's height over the edge. An IAO charge is an atom's charge in our DFT code's intrinsic atomic orbitals, in HSE06, without the hole. Atoms keep their numbers in the clean stack. A depth counts from the plane that divides two layers, which an interface's own atoms can lie on either side of. Interface 1 is amorphous InGaZnO₄ under amorphous SiO₂. Interface 2 is amorphous InGaZnO₄ over amorphous SiO₂. Added atoms follow the last. A change is an atom's binding energy with the defect, less its own in the clean stack. Places in Å count from the defect's centre, with z across the layers.", "mean_lines_of_the_clean_stack": [{"line": "In 3d", "layer": "amorphous InGaZnO₄", "inner_atoms": 8, "of_which_a_hole_counts_in_the_mean": 3, "shift_eV": "the zero", "In 3d binding energy from the valence edge of amorphous InGaZnO₄, less that of gaseous InCl₃ from the vacuum, eV": {"HSE06": -11.27, "r²SCAN": -10.46, "PBEsol": -10.17}, "standard_deviation_of_their_initial_state_shifts_in_PBEsol_eV": 0.14, "slope_of_the_layer's_initial_state_shifts_along_z_in_PBEsol_eV_per_nm": -0.1, "part of the line that is screening by the other layers, in the continuum model, eV": 0.06}, {"line": "O 1s", "layer": "amorphous InGaZnO₄", "inner_atoms": 48, "of_which_a_hole_counts_in_the_mean": 3, "shift_eV": "the zero", "O 1s binding energy from the valence edge of amorphous InGaZnO₄, eV": {"HSE06": 527.8, "r²SCAN": 528.65, "PBEsol": 529.04}, "standard_deviation_of_their_initial_state_shifts_in_PBEsol_eV": 0.29, "slope_of_the_layer's_initial_state_shifts_along_z_in_PBEsol_eV_per_nm": -0.1, "part of the line that is screening by the other layers, in the continuum model, eV": 0.04}, {"line": "O 1s", "layer": "amorphous SiO₂", "inner_atoms": 37, "of_which_a_hole_counts_in_the_mean": 3, "shift_eV": {"HSE06": 1.6, "r²SCAN": 1.64, "PBEsol": 1.53}, "O 1s binding energy from the valence edge of amorphous InGaZnO₄, eV": {"HSE06": 529.41, "r²SCAN": 530.29, "PBEsol": 530.57}, "standard_deviation_of_their_initial_state_shifts_in_PBEsol_eV": 0.22, "slope_of_the_layer's_initial_state_shifts_along_z_in_PBEsol_eV_per_nm": 0.53, "part of the line that is screening by the other layers, in the continuum model, eV": -0.09}], "the_same_atoms_in_the_clean_stack": [{"atom": "In39", "place": "0.9 Å into the amorphous InGaZnO₄ from interface 2", "bonds_angstrom": {"O92": 2.087, "O117": 2.098, "O180": 2.123, "O228": 2.145, "O90": 2.199}, "iao_charge": 1.26, "In 3d shift, eV": {"HSE06": 0.98, "r²SCAN": 0.91, "PBEsol": 0.85}, "parts_of_PBEsol's_shift_eV": {"initial_state": 0.72, "final_state": 0.13}}, {"atom": "O180", "place": "0.1 Å into the amorphous SiO₂ from interface 2", "bonds_angstrom": {"Si170": 1.651, "In39": 2.123, "In34": 2.285}, "bond_angles_degrees": [93, 128, 139], "iao_charge": -0.89, "O 1s shift, eV": {"HSE06": 1.23, "r²SCAN": 1.19, "PBEsol": 1.06}, "parts_of_PBEsol's_shift_eV": {"initial_state": 0.4, "final_state": 0.66}}], "with_the_defect": [{"charge": "+1", "net_spin_moment_mu_B": 0, "Fermi levels at which our DFT code's HSE06 has it lowest of the charges that stayed at the defect, in eV over the valence edge of amorphous InGaZnO₄ where that layer comes nearest, in a gap of 2.62 eV": [0.0, 2.62], "place": "1.5 Å into the amorphous InGaZnO₄ from interface 2", "new_bonds_angstrom": {"In23–O204": 2.18, "In23–Cl246": 2.66, "In34–Cl246": 2.63, "In39–Cl246": 2.57}, "broken_bonds_angstrom": {"Zn59–O90": 2.65}, "atoms_with_a_hole": [{"atom": "Cl246", "which": "added", "place": "1.5 Å into the amorphous InGaZnO₄ from interface 2", "bonds_angstrom": {"In39": 2.574, "In34": 2.631, "In23": 2.665}, "bond_angles_degrees": [86, 109, 130], "iao_charge": -0.21, "Cl 2p₃/₂ binding energy from the valence edge of amorphous InGaZnO₄, eV": {"HSE06": 197.76, "r²SCAN": 198.49, "PBEsol": 198.61}}, {"atom": "In39", "which": "bonded to the added Cl", "place": "0.6 Å into the amorphous InGaZnO₄ from interface 2", "bonds_angstrom": {"O90": 2.082, "O117": 2.107, "O180": 2.11, "O228": 2.139, "Cl246": 2.574}, "iao_charge": 1.21, "In 3d shift, eV": {"HSE06": 1.82, "r²SCAN": 1.75, "PBEsol": 1.6}, "parts_of_PBEsol's_shift_eV": {"initial_state": 1.56, "final_state": 0.04}, "change_eV": {"HSE06": 0.85, "r²SCAN": 0.84, "PBEsol": 0.74}, "parts_of_PBEsol's_change_eV": {"initial_state": 0.84, "final_state": -0.1}}, {"atom": "O180", "which": "2.8 Å from the defect's centre", "place": "0.3 Å into the amorphous SiO₂ from interface 2", "bonds_angstrom": {"Si170": 1.675, "In39": 2.11, "In34": 2.286}, "bond_angles_degrees": [107, 123, 130], "iao_charge": -0.87, "O 1s shift, eV": {"HSE06": 1.99, "r²SCAN": 1.9, "PBEsol": 1.71}, "parts_of_PBEsol's_shift_eV": {"initial_state": 1.2, "final_state": 0.51}, "change_eV": {"HSE06": 0.76, "r²SCAN": 0.71, "PBEsol": 0.64}, "parts_of_PBEsol's_change_eV": {"initial_state": 0.8, "final_state": -0.16}}], "near_atoms_angstrom": {"Cl246": [0.0, 0.0, 0.0], "In39": [-1.41, -1.98, -0.85], "In34": [-0.38, 1.05, -2.38], "In23": [2.59, 0.13, 0.6], "O180": [-2.17, -0.25, -1.79], "Zn51": [-1.8, 1.92, 1.33], "O185": [1.16, 2.39, -1.38], "O98": [1.78, 1.11, 2.21], "O88": [0.52, -1.88, 2.5], "O199": [1.03, -0.5, -2.98], "O106": [-1.34, 0.69, 2.81], "O117": [-2.22, -2.15, 1.08], "O228": [0.32, -2.96, -1.65], "O75": [3.05, -1.42, -0.54], "Zn60": [0.37, -0.09, 3.42], "O187": [-0.37, 3.28, 0.98], "O103": [-1.66, 2.82, -1.53]}, "PBEsol's initial-state changes of the near atoms' lines, with no hole, eV": {"In39 3d": 0.84, "In34 3d": 0.77, "In23 3d": 0.44, "O180 1s": 0.8, "Zn51 2p": 0.23, "O185 1s": 0.34, "O98 1s": 0.26, "O88 1s": 0.09, "O199 1s": 0.56, "O106 1s": 0.15, "O117 1s": 0.43, "O228 1s": 0.46, "O75 1s": 0.43, "Zn60 2p": 0.21, "O187 1s": 0.17, "O103 1s": 0.5}}], "agreement_of_the_functionals_on_the_changes": {"margin": 0.1, "all methods": {"on_each_atom's_sign": {"agree": 2, "disagree": 0}, "on_each_pair's_order": {"agree": 0, "disagree": 0, "too_close_to_tell": 1}}, "r²SCAN against HSE06": {"on_each_atom's_sign": {"agree": 2, "disagree": 0}, "on_each_pair's_order": {"agree": 0, "disagree": 0, "too_close_to_tell": 1}, "mean_difference": -0.03, "mean_absolute_difference_as_percent_of_the_mean_size": 3.7, "mean_absolute_difference_in_changes_between_atoms_as_percent_of_their_mean_size": null}, "PBEsol against HSE06": {"on_each_atom's_sign": {"agree": 2, "disagree": 0}, "on_each_pair's_order": {"agree": 0, "disagree": 0, "too_close_to_tell": 1}, "mean_difference": -0.115, "mean_absolute_difference_as_percent_of_the_mean_size": 14.3, "mean_absolute_difference_in_changes_between_atoms_as_percent_of_their_mean_size": null}}, "median minutes for one hole on 32 CPUs, with each functional starting from the last one's orbitals": {"PBEsol": 10.0, "r²SCAN": 7.6, "HSE06": 67.3}, "run_times": ["single points of the ground state in VASP, in PBEsol, then r²SCAN, then HSE06, 2 runs (245 atoms): 4,713 to 4,917 s each on 32 vCPUs (AMD EPYC, Intel Xeon).", "single points with a core hole in VASP, in PBEsol, then r²SCAN, then HSE06, 14 runs (245 atoms): 3,908 to 8,041 s each on 32 vCPUs (AMD EPYC, Intel Xeon).", "single points with a core hole and no empty bands in VASP, from PBEsol's ground state, in PBEsol, then r²SCAN (245 atoms): 1,080 s on 32 vCPUs (AMD EPYC)."]}